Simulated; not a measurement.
{"formula": "TiMoN2", "space_group": "P4/mmm", "property": "plasma frequency and Fermi velocity", "method": {"name": "r²SCAN", "program": "The DFT code and BoltzTraP2 26.3.1", "known_error": "In our tests on 28 metals, its plasma frequencies missed the measured ones by 13% in the median and were mostly too high, most of all in the magnets Fe and FeSn, at 1.7 and 2.6 times the measured."}, "notes": ["BoltzTraP2 interpolated the bands from 245 irreducible k-points. The sums over the Fermi surface are at 300 K, without spin–orbit coupling. The plasma frequency is Drude's, unscreened. All electrons are taken to have one mean free path λ, which isn't calculated. Correlations that make electrons heavier are left out.", "These are the figures of the magnetic order that is given, and can change much with that order."], "caution": "The crystal's structure or ground state is in some doubt; see the notes after the results.", "values": {"plasma_frequency_eV": 6.13, "rms_fermi_velocity_1e5_m_per_s": 5.49, "resistivity_times_mean_free_path_1e-16_ohm_m2": 7.32, "lowest_plasma_frequency_eV": 5.98, "highest_plasma_frequency_eV": 6.43, "resistivity_times_mean_free_path_along_best_axis_1e-16_ohm_m2": 6.86, "resistivity_times_mean_free_path_along_worst_axis_1e-16_ohm_m2": 7.58}, "structure": {"cell": {"a": 3.03, "c": 4.3}, "sites": [["Ti", "1a", 0, 0, 0], ["Mo", "1d", 0.5, 0.5, 0.5], ["N", "1b", 0, 0, 0.5], ["N", "1c", 0.5, 0.5, 0]], "relaxed_in": "r²SCAN", "starting_structure": "an ordered model of a disordered alloy, made by putting other elements into a structure from the Materials Project or the Crystallography Open Database and relaxing it with the learned potential PET-OMat"}, "ground_state": {"method": "r²SCAN", "program": "dft", "energy_above_hull_meV_per_atom": 195, "magnetic_order": "antiferromagnetic"}, "notes_on_the_results": {"notes": ["The plasma frequency is 5.98 eV in the ab plane and 6.43 along c, with a root mean square of 6.13.", "The resistivity times λ is 7.58 × 10⁻¹⁶ Ω m² in the ab plane and 6.86 along c, with a harmonic mean of 7.32.", "The remaining notes are on the crystal's structure and ground state.", "Only some starts reach its moments, and DFT often gives such a metal moments that the real one lacks, so this one's may not be real."]}, "run_times": {"this_property": ["r²SCAN single point with band energies, 3 runs (8 atoms, 1,024 k-points, spin-polarised): from 8 s (bands at 320 k-points) to 12 s (bands at 100 k-points) on 16 vCPUs (AMD EPYC), summing to 29 s.", "BoltzTraP2, band interpolation and Boltzmann transport, 2 runs (8 atoms, 16 bands): 13 s (100 irreducible k-points) and 13 s (245 irreducible k-points) on 4 vCPUs (AMD EPYC).", "Together these used 9.5 vCPU-minutes."]}}